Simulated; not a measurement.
{"formula": "Ca2Mg5Ag4", "space_group": "Fmmm", "property": "Bader charges", "method": {"name": "r²SCAN, with Bader's analysis of the density", "program": "our DFT code", "known_error": "In our tests on over 100 crystals, our DFT code's and VASP's mean charges of an element differed by 0.01 e in the median, and by about 0.3 e at most, in perchlorates, where our DFT code's match a calculation with all the electrons."}, "notes": ["Sites are numbered by element in the order of the structure's list, and are given only where an element's atoms differ by 0.05 e or more.", "A Bader charge is not an oxidation state: in a salt it's usually smaller, and in an alloy it also counts how the atoms share the space.", "Our own script averages the atoms' charges, and gives any maximum of the density on a bond between two like atoms of a non-metal or metalloid to those atoms.", "Electrons between the atoms, as in an electride, count as an atom's unless the density has a maximum there."], "structure": {"cell": {"a": 5.966, "b": 9.749, "c": 17.772}, "sites": [["Ca", "8i", 0, 0, 0.3711], ["Mg", "4a", 0, 0, 0], ["Mg", "8e", 0.25, 0.25, 0], ["Mg", "8f", 0.25, 0.25, 0.25], ["Ag", "16m", 0, 0.1563, 0.1292]], "relaxed_in": "r²SCAN", "starting_structure": "a calculated one from the Alexandria database"}, "values": {"mean_charges_e": {"Ca": 1.39, "Mg": 1.22, "Ag": -2.23}, "charges_of_unlike_sites_e": {"Mg1": 1.26, "Mg2": 1.16, "Mg3": 1.27}, "mean_basin_volumes_Å3": {"Ca": 16.9, "Mg": 10.9, "Ag": 42.6}}, "ground_state": {"method": "r²SCAN", "program": "our DFT code", "energy_above_hull_meV_per_atom": 97, "magnetic_order": "none"}, "run_times": {"this_property": ["Our DFT code, r²SCAN single point with Bader charges (11 atoms, 375 k-points): 10 s on 16 vCPUs (AMD EPYC)."]}}